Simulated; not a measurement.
{"formula": "MgAl2O4", "space_group": "Fd-3m", "property": "relaxed structure and ground state", "method": {"name": "PBE0", "program": "dft", "in_general": "The crystal is relaxed with density functional theory in a plane-wave PAW code, using PBE0, a hybrid functional with a quarter of exact exchange, with spin. DFT starts from a learned potential's guess (PET-MAD or PET-OMat) where that lies near the starting structure, and from the starting structure too where the guess goes far. A few collinear magnetic orders are tried wherever a moment survives, and the relaxation keeps the starting symmetry unless such an order lowers it. All this is at 0 K, for perfectly ordered crystals, without zero-point energy, spin–orbit coupling, a Hubbard U or long-range dispersion forces. Here r²SCAN relaxes each crystal first and searches its magnetic orders. PBE0 then relaxes it again on a coarser k-mesh, and its energy is corrected to the usual mesh by the change that r²SCAN shows between the two. In HSE06, where we tested it, that leaves an error of about 2 meV per atom in an insulator, and up to 20 in a metal. Where both functionals give a crystal no moments and a gap of over 0.15 eV, and r²SCAN shows that the coarser mesh displaces its structure, that is corrected in the same way."}, "structure": {"origin_choice": 2, "cell": {"a": 8.077}, "sites": [["Mg", "8a", 0.125, 0.125, 0.125], ["Al", "16d", 0.5, 0.5, 0.5], ["O", "32e", 0.2636, 0.2636, 0.2636]], "relaxed_in": "PBE0", "starting_structure": "a measured one from the Crystallography Open Database", "before_relaxation": {"space_group": "Fd-3m", "origin_choice": 2, "cell": {"a": 8.09}, "sites": [["Mg", "8a", 0.125, 0.125, 0.125], ["Al", "16d", 0.5, 0.5, 0.5], ["O", "32e", 0.2633, 0.2633, 0.2633]]}}, "values": {"volume_Å3_per_atom": 9.41, "density_g_per_cm3": 3.59, "formation_energy_eV_per_atom": -3.121, "band_gap_eV": 7.94, "least_direct_gap_eV": 7.96, "magnetic_order": "none"}, "measured": ["Measured at an unlisted temperature: a = 8.090 Å (Finger et al., Physics and Chemistry of Minerals, 1986; COD 9005807). The relaxed volume is 0.5% smaller. In the measured cell, the relaxed fractional coordinates put every atom within 0.01 Å of its measured place."], "notes_on_the_results": {"notes": ["Relaxed MgAl₂O₄: space group Fd-3m, 14 atoms in the primitive cell, 9.41 Å³ per atom, 3.59 g/cm³", "Neighbours: Mg has 4 O at 1.94 Å [MgO₄ tetrahedron]. Al has 6 O at 1.92 Å [AlO₆ octahedron, angles 83 to 97°]. O has 3 Al at 1.92 Å and 1 Mg at 1.94 Å. The shortest Al–Al distance is 2.86 Å, Mg–Al 3.35 Å and Mg–Mg 3.50 Å.", "Formation energy: −3.121 eV per atom, from hcp Mg (space group P6_3/mmc), fcc Al (space group Fm-3m) and O₂ molecules.", "Magnetism: no moments.", "r²SCAN had relaxed the crystal to 9.43 Å³ per atom.", "Band gap (PBE0): 7.94 eV, indirect, from a point near k = (0.22, 0.22, 0) to Γ. At their nearest, the two edges' k-points lie 0.24 Å⁻¹ apart. The least direct gap is 7.96 eV, at Γ. On this structure r²SCAN's gap is 6.22 eV, and its least direct gap is 6.24 eV. Here k is in the reciprocal axes of the conventional cell."]}, "run_times": {"this_calculation": ["r²SCAN single point, 4 runs (14 atoms): from 2 s (3×3×3 k-mesh) to 8 s (4×4×4 k-mesh, spin-polarised) on 4 vCPUs (Intel Xeon), summing to 16 s.", "r²SCAN relaxation (14 atoms, 4×4×4 k-mesh, 4 steps): 6 s on 4 vCPUs (Intel Xeon).", "PBE0 relaxation (14 atoms, 3×3×3 k-mesh, 4 steps): 13 s on 16 vCPUs (Intel Xeon).", "r²SCAN single point with band energies, 2 runs (14 atoms, 4×4×4 k-mesh): 2 s (bands at 11 k-points) and 4 s (bands at 33 k-points) on 4 vCPUs (Intel Xeon).", "PBE0 single point with band energies (14 atoms, 4×4×4 k-mesh, bands at 1 k-point): 20 s on 16 vCPUs (Intel Xeon).", "Together these used 11 vCPU-minutes."]}}